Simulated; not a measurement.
{"formula": "Zr3Co", "space_group": "I-42m", "property": "relaxed structure and formation energy", "method": {"name": "r²SCAN", "program": "dft", "known_error": "On magnetic metals in our tests, it missed measured formation enthalpies by 0.08 eV per atom and volumes by 2% on average. Its competing phases and elements may have used any of our builds. Put on one zero, their energies agreed within 0.13 meV per atom in nine of ten, but about one magnetic run in fifty ended in another state."}, "notes": ["A learned potential took the relaxation's first steps, and DFT finished it. No distortion of lower symmetry was looked for, except any that an order of spins or orbitals brings, so the crystal may be unstable against one.", "The hull is built from a list of measured and predicted phases of these elements, in the same method. Most of those were relaxed by a learned potential and then loosely by DFT, which in a few left the potential's cell as it was.", "In our tests the cohesive energies of 22 transition metals missed by 0.4 eV per atom on average, and a compound carries its elements' errors in proportion.", "The states at the Fermi level are averaged over about 0.1 eV.", "A label such as Zr1 counts that element's sites, in the structure's order.", "The formation energy is relative to ω-Zr (lower in r²SCAN than its usual form) and ferromagnetic fcc Co (lower in r²SCAN than its usual form).", "r²SCAN puts the magnetic metals Cr, Fe and Co too low in energy beside many of their compounds, so one that has been made can seem unstable, most of all where that element is among its competing phases. In our tests, the formation energies of CoSb, Co₂P, Zr₂Co, HfCo₂, FeGe, FeSi and Cr₃Si lay about 0.1 to 0.2 eV per atom above measured ones, but those of Pt's alloys with Cr or Fe (CrPt₃, FePt, FePt₃ and Fe₃Pt) lay about as far below."], "caution": "Some of these results are doubtful; see the notes after them.", "values": {"formation_energy_eV_per_atom": -0.089, "energy_above_hull_meV_per_atom": 70, "cohesive_energy_eV_per_atom": 5.54, "band_gap_eV": 0.0, "states_at_fermi_level_per_eV_per_atom": 1.07, "unenhanced_sommerfeld_coefficient_mJ_per_K2_per_mol_of_atoms": 2.52, "density_g_per_cm3": 7.07, "volume_Å3_per_atom": 19.54, "magnetic_order": "antiferromagnetic", "kind_of_order_is_decided_in_this_method": false, "net_moment_μB_per_formula_unit": 0.0, "dimensions_of_bonding": 3, "is_polar": false, "nearest_neighbours_Å": {"Zr–Co": 2.63}, "neighbours": {"Zr1": "4 Co (2 at 2.63 and 2 at 2.92 Å) and 11 Zr at 2.98 to 3.53 Å", "Zr2": "2 Co at 2.71 Å and 12 Zr at 2.89 to 3.52 Å", "Zr3": "2 Co at 2.69 Å (109° apart) and 11 Zr at 2.98 to 3.46 Å", "Co": "8 Zr at 2.63 to 2.92 Å"}, "lowest_mixture_of_other_formulas": [{"formula": "ZrCo", "space_group": "Pm-3m", "share_of_atoms": 0.5, "formation_energy_eV_per_atom": -0.318, "structure_is_from": "the Materials Project"}, {"formula": "Zr", "share_of_atoms": 0.5}], "energy_above_that_mixture_meV_per_atom": 70}, "measured": ["Measured on CoZr3 (PuBr3 (BRe3) type, Cmcm): density 7.07 g/cm³.", "Measured on Zr3Co (Cmcm): volume 19.83 Å³/atom (diffraction)."], "structure": {"cell": {"a": 10.496, "c": 5.675}, "sites": [["Zr", "8f", 0.3582, 0, 0], ["Zr", "8i", 0.0975, 0.0975, 0.2474], ["Zr", "8i", 0.2017, 0.2017, 0.7368], ["Co", "8g", 0.2939, 0, 0.5]], "relaxed_in": "r²SCAN", "before_relaxation": {"source": "a calculated one from the Alexandria database", "space_group": "I-42m", "cell": {"a": 10.528, "c": 5.664}, "sites": [["Zr", "8f", 0.358, 0, 0], ["Zr", "8i", 0.0974, 0.0974, 0.2457], ["Zr", "8i", 0.2021, 0.2021, 0.74], ["Co", "8g", 0.2947, 0, 0.5]]}}, "notes_on_the_results": {"notes": ["Another structure of this formula, a measured one (COD 1524752) in space group Cmcm, lies 46 meV per atom below the crystal. That structure has a formation energy of −0.135 eV per atom and 19.9 Å³ per atom, and is listed with 8 atoms in its primitive cell. On its own mesh of k-points, that structure's gap is zero in r²SCAN.", "The relaxed crystal is itself among the listed phases, one built by analogy with a form of Zr₃Rh.", "The magnetic order is undecided, since the lowest states are too close to rank with confidence. DFT often gives a metal weak moments that the real one lacks, so this one's may not be real.", "In its magnetic order, a distortion strains the crystal by up to 1.9% and shifts atoms by up to 0.03 Å, which is averaged out in the structure that is given."]}, "run_times": {"relaxation_and_ground_state": ["The learned potential PET-OMat, first guess at the structure, which DFT may not use (16 atoms): 8 s on 4 vCPUs (AMD EPYC).", "r²SCAN single point, 3 runs (16 atoms): from 25 s (96 k-points, light settings) to 71 s (96 k-points, spin-polarised, light settings) on 4 vCPUs (Intel Xeon), summing to 2.2 min.", "r²SCAN single point, 14 runs (spin-polarised): from 27 s (16 atoms, 320 k-points) to 2.6 min (32 atoms, 160 k-points) on 16 vCPUs, summing to 17 min.", "r²SCAN relaxation, 3 runs (spin-polarised): from 52 s (16 atoms, 160 k-points, 5 steps) to 7.5 min (32 atoms, 160 k-points, 9 steps) on 16 vCPUs (Intel Xeon), summing to 12 min.", "r²SCAN single point with band energies (32 atoms, 160 k-points, bands at 78 k-points, spin-polarised): 4.0 min on 16 vCPUs (Intel Xeon).", "Together these used 8.7 vCPU-hours."]}}